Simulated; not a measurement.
{"formula": "CuC2N3", "space_group": "Cmcm", "property": "point defect", "of": {"defect": "Li on Cu's site"}, "method": {"name": "HSE06 supercell at one k-point, with the atoms held where r²SCAN+rVV10 left them after a search in PBEsol, and corrected for its size", "program": "VASP 6.6.1, with our DFT code for the band gap and the permittivities, and pydefect 0.10.1 for the correction", "known_error": "This sort of defect wasn't checked systematically, but donors' levels deeper than 0.1 eV were 0.3 eV from measured ones on average, and anion vacancies' 0.5 eV; it binds localised holes less deeply than our study in r²SCAN, by up to 2 eV in the widest gaps."}, "notes": ["Charges from +2 to −2 were calculated, in a supercell of 108 atoms whose images lie 10.1 Å apart. There, at one mean-value k-point, away from Γ, VASP relaxed 15 defect structures with PBEsol, and then, with r²SCAN+rVV10, the best at each charge that the defect held. A relaxation stops, often at its first step in the second functional, once it is predicted to gain under 4 meV more in the first or 8 meV in the second, and that gain is counted. One that runs out of steps may have up to 50 meV left. The size correction (after Kumagai and Oba) uses a static permittivity of 4.1 to 8.4 by axis.", "An electron that might trap itself beside it wasn't sought.", "The remaining notes are on the crystal's structure and ground state.", "The gap in r²SCAN+rVV10 is typically 20 to 30% too narrow, by our tests."], "caution": "Some of these results are doubtful; see the notes after them.", "structure": {"cell": {"a": 3.37, "b": 5.791, "c": 15.611}, "sites": [["Cu", "4a", 0, 0, 0], ["C", "8f", 0, 0.1842, 0.1767], ["N", "4c", 0, 0.2846, 0.25], ["N", "8f", 0, 0.1197, 0.1059]], "relaxed_in": "r²SCAN+rVV10", "starting_structure": "a calculated one from the Materials Cloud three-dimensional crystals database, as copied in the data set Massive Atomic Diversity"}, "values": {"stable_charges": null, "transition_levels": null}, "ground_state": {"method": "r²SCAN+rVV10", "program": "our DFT code", "energy_above_hull_meV_per_atom": 346, "magnetic_order": "none"}, "notes_on_the_results": {"notes": ["VASP then ran HSE06 on four of the defect's structures and on the perfect cell, with the atoms held. Those are the states that were stable in r²SCAN or might become so, and the hybrid hasn't tested any other charge. The valence-band top is the perfect cell's highest level, moved by r²SCAN's step from its k-point to the true top, and the gap of 3.4 eV is HSE06's by our DFT code.", "Its levels in HSE06 aren't settled, since the study in r²SCAN, with self-interaction taken out, traps a hole on it, and the hybrid binds it less than that study does, and by under 0.6 eV if at all, on a structure from that study.", "Counting from the valence-band top, the study from r²SCAN+rVV10's energies, in the same gap, has (+1/0) at 0.37 eV. That study's energy at a charge of +1 isn't plain r²SCAN's, whose self-interaction tends to spread a carrier. The trapped hole's energy is taken from its orbital, as calculated in the same structure without that carrier.", "These further numbers aren't settled. By HSE06's own states, at +1, 0 and −1, (+1/0) lies 0.01 eV above the valence-band top."]}, "run_times": {"this_property": ["Our DFT code, r²SCAN single point, 2 runs (12 atoms): 7 s (288 k-points) and 9 s (60 k-points) on 4 vCPUs.", "Our DFT code, r²SCAN single point with band energies, 3 runs (12 atoms): from 5 s (60 k-points, bands at 12 k-points) to 13 s (60 k-points, bands at 106 k-points) on 4 vCPUs (Intel Xeon 6975P-C), summing to 28 s.", "Our DFT code, HSE06 single point with band energies (12 atoms, 60 k-points, bands at 2 k-points): 10 min on 16 vCPUs (AMD EPYC).", "Our DFT code, r²SCAN DFPT Γ-point phonons, permittivity and Born charges with their ground state (12 atoms, 128 k-points, further k-points of its own for the field's response): 2.3 min on 4 vCPUs (Intel Xeon Platinum 8488C).", "pydefect, finite-size charge corrections, 27 runs: 2 to 7 s each on 4 vCPUs, summing to 91 s.", "Its runs, timed or not, include those on the perfect crystal, and the semilocal search for the defect's structures."]}}